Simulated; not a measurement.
{"formula": "MnRhIrPt", "space_group": "Pmmm", "property": "magnetic moments under pressure", "method": {"name": "r²SCAN, from cells of slightly less and more volume with the shape and atoms relaxed, at 0 K", "program": "dft", "known_error": "In our tests of r²SCAN on three strongly magnetic metals, the net moment's fall with pressure was within 12% of the measured one in two of them, but three times too small in YFe₂, and in 29 crystals whose d ln m/d ln V was 1 or more, another meta-GGA found no magnetic order in half, and typically differed by a factor of two in the rest."}, "notes": ["The values leave out spin–orbit coupling.", "The remaining notes are on the crystal's structure and ground state.", "r²SCAN can give a metal moments that are too large, or that the real one lacks, and can choose the wrong order."], "values": {"log_moment_slope_with_log_volume": 0.67, "hydrostatic_bulk_modulus_GPa": 245}, "structure": {"cell": {"a": 3.826, "b": 3.826, "c": 3.873}, "sites": [["Mn", "1a", 0, 0, 0], ["Rh", "1d", 0.5, 0, 0.5], ["Ir", "1f", 0.5, 0.5, 0], ["Pt", "1g", 0, 0.5, 0.5]], "relaxed_in": "r²SCAN", "starting_structure": "a calculated one from the Alexandria database"}, "ground_state": {"method": "r²SCAN", "program": "dft", "energy_above_hull_meV_per_atom": 78, "magnetic_order": "antiferromagnetic"}, "notes_on_the_results": {"notes": ["With 2% less and more volume (steps of 0.02 in ln V), and the shape and atoms relaxed, in the same magnetic order, the pressure changes by +5.14 and −4.64 GPa, which is a bulk modulus of 245 GPa. Each 1% of volume changes a by 0.33%, b by 0.35% and c by 0.32%.", "The integral of the spin density's size, which is 1.09 μB per atom, changes by −1.37% when squeezed and by +1.32% when stretched, so d ln m/d ln V is 0.67."]}, "run_times": {"this_property": ["r²SCAN relaxation in a fixed cell, 6 runs (8 atoms, 800 k-points, spin-polarised, 1 step): 11 to 31 s each on 16 vCPUs, summing to 2.1 min."]}}